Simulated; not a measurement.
{"step": "N2H4* → NH2NH* + H*", "covered_by": "(EtCp)*, 2 in the cell, or 1.3 a nm²", "abbreviations": {"EtCp": "ethylcyclopentadienyl, C7H9"}, "face": "Ru(0001)", "about": "Part of a network of reactions for the thermal atomic layer deposition of Ru on itself. The slab was cut from the crystal at rev-vdW-DF2's lattice (a = 2.711, c = 4.276 Å), and is 6.4 Å thick, with its lowest 50% of atoms held. In rev-vdW-DF2's tests of this slab with Cl, CO and an adatom, a finer k-mesh than the energies' moved an energy of adsorption by up to 0.01 eV (0.5%), a wider cell (where the site was the same) by 0.01 eV (0.6%), and more held layers by 0.07 eV (3.3%), where the percentages are of those energies' mean size.", "method": "Plane-wave PAW DFT in our DFT code. rev-vdW-DF2 made the structures and vibrations, from starts that learned potentials proposed, and r²SCAN+rVV10, optB88-vdW and RPBE are single points on those structures. optB88-vdW is close kin to rev-vdW-DF2, so their agreement shows little. RPBE has no dispersion, so it binds large fragments too weakly, to the slab and to each other. A star marks what is adsorbed. Energies are electronic, with no zero-point energy unless they say so. PET-MAD ran with D3 dispersion. The slab is Ru100, with its lowest 50 atoms held, in a cell of 1.59 nm² by 25 Å, with a dipole correction. Its k-mesh is 2×2 shifted for structures and 3×3 shifted for energies, which are extrapolated from a Gaussian smearing of 0.2 eV. Each energy had a search for lower electronic states. rev-vdW-DF2's also tested for a magnet, and the other methods have spin only where it found one. In a bond or a structure the slab's atoms are marked (s) and the layer's (l), and z is from the slab's highest atom under the layer alone. Atoms count as bonded within 1.22 times the sum of their covalent radii plus 0.1 Å, and hollows of different stacking aren't told apart. Wavenumbers are with the slab held still, so by the reduced mass the stretch of a bond to one of its atoms is too low, by up to about half where that atom is much the lighter. The layer is held still too, so the stretch of a heavy atom's bond to one of its light atoms can be several times too low. The layer's copies are spectators, and whatever the equation names is added to them. Every structure has that same count, which stay whole on the slab but are arranged anew, and its energy is taken against the layer alone, as its own search arranged it, which needn't be the lowest way. What is added can squeeze the spectators into the rest of a small cell, which can cost more than on a wide face at this coverage. Only a metal atom that is added, bare or in a complex, may bond to spectators, and not if one of its ligands is their like. Any other bond to one counts as another species, and so as another step. Whether such a layer would form, or last at a process's temperature, isn't tested here. Each reactant and product is at its lowest found, in a cell of its own with the whole layer.", "the_layer_alone_in_rev-vdW-DF2": {"copies_by_their_bonds": {"C to 1 Ru (×5)": 2}}, "search": "The learned potential PET-MAD began 18 scans and 40 guesses with the bonds half made, tried tops in 112 further arrangements of the spectators, and refined the lowest. DFT tried 3 of its lowest paths, and a lower one may exist. Moves between sites, of the spectators too, are taken to be faster than the step.", "known_errors": ["Against 15 barriers of small molecules on Ru, Rh, Ir and NiAl, derived from measurements (three are those of functionals that match molecular beams, one of them RPBE), the mean absolute error was 0.41 eV (46% of the mean size) in rev-vdW-DF2, 0.50 (55%) in r²SCAN+rVV10, 0.35 (39%) in optB88-vdW and 0.16 (18%) in RPBE. On average rev-vdW-DF2 put the 7 from the gas 0.56 eV (77%) too low, the 5 splittings on the surface 0.29 eV (31%) too low and the 3 recombinations 0.28 eV (22%) too high. In rev-vdW-DF2, 29 differences between them of over 0.2 eV (0.87 on average) were 58% off, and 86% had the right sign. So rev-vdW-DF2 missed our pass mark (0.2 eV and 25%, with differences under 50% off and 85% right in sign). RPBE met it. Trends between faces are barely tested. No measured case had a halogen, a precursor or a large ligand, or was on Mo or a silicide.", "That check is of clean faces. Among spectators only two values were checked, water's binding among O on Ru and CO's barrier to burning among O on Rh (with 0.44 of a layer, against the measured 0.5), and the mean absolute error was 0.18 eV (20% of the mean size) in rev-vdW-DF2, 0.33 (37%) in r²SCAN+rVV10, 0.18 (21%) in optB88-vdW and 0.27 (30%) in RPBE. These are too few for a pass.", "A lower arrangement may exist. A fragment that is no step's reactant has seldom had such a start.", "Of 161 random states and tops on covered faces, a search twice as long from another seed found one lower by over 0.1 eV for 29 (18%), by 1.12 eV at most, and only a higher one for 25. It found one for 1 of the 2 that had none.", "In 14 random cases with no spin in the narrower cells, VASP's r²SCAN+rVV10 gave the saddles' heights over their two ends within 0.008 eV of this program's on average (1.0% of their mean size), and 0.04 eV at worst."], "outcome": "The top is a saddle that was converged on DFT's forces, with a negative curvature along its mode. DFT relaxations from its two sides gave the structures before and after it. Those could stop at 0.05 eV/Å, so either may be a shelf and no true minimum.", "top_above_the_reactants_eV": {"covered": {"rev-vdW-DF2": 0.89, "r²SCAN+rVV10": 0.94, "optB88-vdW": 0.9, "RPBE": 1.06, "range": "0.17 eV, 18% of their mean size (0.05 eV without RPBE)"}, "clean": {"rev-vdW-DF2": 0.86, "r²SCAN+rVV10": 0.93, "optB88-vdW": 0.9, "RPBE": 0.92}}, "top_above_the_free_molecule_eV": {"covered": {"rev-vdW-DF2": -0.58, "r²SCAN+rVV10": -0.68, "optB88-vdW": -0.52, "RPBE": 0.55, "range": "1.23 eV, 211% of their mean size (0.16 eV without RPBE)", "signs": "differ, but only by RPBE's"}, "clean": {"rev-vdW-DF2": -0.87, "r²SCAN+rVV10": -0.98, "optB88-vdW": -0.78, "RPBE": 0.13}}, "top_above_the_products_eV": {"covered": {"rev-vdW-DF2": 1.62, "r²SCAN+rVV10": 1.78, "optB88-vdW": 1.58, "RPBE": 1.48, "range": "0.30 eV, 19% of their mean size (0.20 eV without RPBE)"}, "clean": {"rev-vdW-DF2": 1.6, "r²SCAN+rVV10": 1.74, "optB88-vdW": 1.58, "RPBE": 1.53}}, "reaction_energy_eV": {"covered": {"rev-vdW-DF2": -0.74, "r²SCAN+rVV10": -0.84, "optB88-vdW": -0.68, "RPBE": -0.43, "range": "0.41 eV, 61% of their mean size (0.16 eV without RPBE)", "signs": "agree"}, "clean": {"rev-vdW-DF2": -0.74, "r²SCAN+rVV10": -0.81, "optB88-vdW": -0.68, "RPBE": -0.61}}, "rise_of_the_top_from_the_clean_face_eV": {"rev-vdW-DF2": 0.3, "r²SCAN+rVV10": 0.31, "optB88-vdW": 0.26, "RPBE": 0.41, "range": "0.15 eV, 47% of their mean size (0.05 eV without RPBE)", "signs": "agree"}, "rates": {"about": "By transition-state theory, at kT/h over the highest in free energy of the top and the two sides, with no tunnelling, diffusion or count of equivalent paths. Where two fragments meet, a constant is per site, and is to be multiplied by both coverages. The adsorbate's atoms vibrate harmonically on a rigid slab, with imaginary modes and those under 50 cm⁻¹ raised to that, which understates the entropy of what is loosely bound. They leave out the layer's own vibrations and the entropy of its arrangements.", "°C": [200, 300, 400], "forward": {"rev-vdW-DF2_zero_point_change_to_the_top_eV": -0.26, "rev-vdW-DF2_prefactor_over_the_top_at_300_°C_per_s": "8.8e+12", "log10_rate_constant_per_s": {"rev-vdW-DF2": [6.1, 7.4, 8.3], "r²SCAN+rVV10": [5.5, 6.9, 7.9], "optB88-vdW": [6.0, 7.3, 8.2], "RPBE": [4.3, 5.9, 7.0], "range": [1.8, 1.5, 1.3], "range_without_RPBE": [0.6, 0.5, 0.4]}}, "backward": {"rev-vdW-DF2_zero_point_change_to_the_top_eV": -0.11, "rev-vdW-DF2_prefactor_over_the_top_at_300_°C_per_s": "4.3e+13", "log10_rate_constant_per_s": {"rev-vdW-DF2": [-2.6, 0.4, 2.4], "r²SCAN+rVV10": [-4.3, -1.0, 1.2], "optB88-vdW": [-2.1, 0.8, 2.8], "RPBE": [-1.1, 1.6, 3.5], "range": [3.2, 2.6, 2.3], "range_without_RPBE": [2.2, 1.8, 1.6]}}, "from_the_gas": {"about": "Of an ideal gas that is trapped at every collision, and then either leaves or takes this step, on 15 sites a nm². It assumes a free way to where the path begins, which may be a ready hole in the layer, so the real chance may be orders of magnitude lower.", "collisions_per_site_and_s_at_10_Pa": [14000.0, 13000.0, 12000.0], "log10_chance_per_collision_if_the_way_in_is_free": {"rev-vdW-DF2": [0.0, 0.0, 0.0], "r²SCAN+rVV10": [0.0, 0.0, 0.0], "optB88-vdW": [0.0, 0.0, 0.0], "RPBE": [-8.1, -7.3, -6.7], "range": [8.1, 7.3, 6.7], "range_without_RPBE": [0.0, 0.0, 0.0]}}}, "in_rev-vdW-DF2": {"apart": {"N2H4*": "N to 1 Ru (×2)", "H*": "H to 3 Ru", "NH2NH*": "N to 2 Ru; N to 1 Ru"}, "along_the_path": {"before": {"eV_against_the_top_on_the_structures_mesh": -0.79, "parting_N4–H5_Å": 1.03, "bonded": "N to 1 Ru (×2)"}, "top": {"eV_against_the_top_on_the_structures_mesh": 0.0, "parting_N4–H5_Å": 1.51, "bonded": "N to 1 Ru (×2); H to 1 Ru"}, "after": {"eV_against_the_top_on_the_structures_mesh": -1.59, "parting_N4–H5_Å": 4.3, "bonded": "N to 1 Ru; N to 2 Ru; H to 3 Ru"}}, "at_the_top": {"bonds_to_the_slab_Å": {"N1–Ru(s)": [2.19], "N4–Ru(s)": [2.1], "H5–Ru(s)": [1.85]}, "own_bonds_Å": {"N1–H2": 1.03, "N1–H3": 1.03, "N1–N4": 1.44, "N4–H6": 1.03}, "bader_charge_e": -0.2, "bader_charges_e": {"N1": -0.68, "H2": 0.37, "H3": 0.37, "N4": -0.67, "H5": 0.06, "H6": 0.35}, "work_function_eV": {"the_layer_alone": 4.08, "with_it": 3.59}, "wavenumbers_cm-1": "1202i 123 186 219 359 381 433 484 568 871 994 1032 1175 1271 1534 3256 3303 3345", "to_the_nearest_spectators_Å": ["H2–H(l) 2.56", "H5–H(l) 2.96"], "structure_Å": "N1 0.00 0.00 2.01; H2 -0.71 -0.60 2.44; H3 0.88 -0.05 2.55; N4 -0.48 1.36 1.91; H5 0.58 2.25 1.29; H6 -0.97 1.67 2.76; Ru(s) 0.24 -0.64 -0.07; Ru(s) -1.13 1.68 -0.06; Ru(s) 1.68 1.72 -0.10; H(l) -0.65 -3.16 2.30; H(l) -0.19 4.91 2.34"}}, "notes": ["Some of the clean face's values are from a cell of another width."], "doubts": ["The barrier to getting through the layer from the gas has no estimate here, and may be what limits this step."], "run_times": ["a search for a fragment's layers with the learned potential PET-MAD (244 atoms): 4,527 s on 16 vCPUs (AMD EPYC).", "anneals by molecular dynamics, and relaxations with a learned potential, and not DFT (132 atoms): 118 s on one shared H100.", "relaxations with a learned potential, and not DFT (132 atoms): 2 s on one shared H100.", "rev-vdW-DF2 relaxation of a slab in our DFT code, 4 runs (132 atoms): 571 to 856 s each on 16 vCPUs (AMD EPYC).", "rev-vdW-DF2 single point on a slab in our DFT code, with a search for lower electronic states, 4 runs (132 to 138 atoms): 70 to 883 s each on 16 vCPUs (AMD EPYC, Intel Xeon).", "a search for a fragment's poses with the learned potential PET-MAD (106 atoms): 143 s on 16 vCPUs (AMD EPYC).", "a search for a step's saddles with the learned potential PET-MAD, 2 runs (106 to 138 atoms): 1,765 to 1,766 s each on 16 vCPUs (Intel Xeon).", "a search for a fragment's poses among spectators with the learned potential PET-MAD (138 atoms): 487 s on 16 vCPUs (AMD EPYC).", "rev-vdW-DF2 search for a saddle and its ends in our DFT code, with the learned potential PET-MAD choosing the steps (138 atoms): 2,552 s on 16 vCPUs (Intel Xeon).", "r²SCAN+rVV10 single point on a slab in our DFT code, with a search for lower electronic states, 2 runs (132 to 138 atoms): 445 to 1,544 s each on 16 vCPUs (AMD EPYC, Intel Xeon).", "optB88-vdW single point on a slab in our DFT code, with a search for lower electronic states, 2 runs (132 to 138 atoms): 131 to 393 s each on 16 vCPUs (Intel Xeon).", "RPBE single point on a slab in our DFT code, with a search for lower electronic states, 2 runs (132 to 138 atoms): 130 to 197 s each on 16 vCPUs (Intel Xeon).", "rev-vdW-DF2 force constants of an adsorbate by finite differences in our DFT code (138 atoms): 1,405 s on 16 vCPUs (AMD EPYC)."]}